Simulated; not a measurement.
{"formula": "Ba3PdIn2", "space_group": "C2/c", "property": "relaxed structure and formation energy", "method": {"name": "r²SCAN", "program": "dft", "known_error": "On alloys and other crystals with few anions or none in our tests, it missed measured formation enthalpies by 0.05 eV per atom and volumes by 1.5% on average. Its competing phases and elements may have used any of our builds. Put on one zero, their energies agreed within 0.13 meV per atom in nine of ten, but about one magnetic run in fifty ended in another state."}, "notes": ["A learned potential took the relaxation's first steps, and DFT finished it. No distortion of lower symmetry was looked for, except any that an order of spins or orbitals brings, so the crystal may be unstable against one.", "The hull is built from a list of measured and predicted phases of these elements, in the same method. Most of those were relaxed by a learned potential and then loosely by DFT, which in a few left the potential's cell as it was.", "In our tests the cohesive energies of 22 transition metals missed by 0.4 eV per atom on average, and a compound carries its elements' errors in proportion.", "The states at the Fermi level are averaged over about 0.1 eV.", "A label such as Ba1 counts that element's sites, in the structure's order.", "The formation energy is relative to bcc Ba, fcc Pd (ferromagnetic in r²SCAN, unlike the real metal; the moments lower that metal by about 10 meV per Pd atom) and tetragonal In.", "Our list of phases has no other structure of this formula, so none was compared."], "values": {"formation_energy_eV_per_atom": -0.54, "energy_above_hull_meV_per_atom": 42, "cohesive_energy_eV_per_atom": 3.04, "band_gap_eV": 0.0, "states_at_fermi_level_per_eV_per_atom": 0.65, "unenhanced_sommerfeld_coefficient_mJ_per_K2_per_mol_of_atoms": 1.52, "density_g_per_cm3": 5.44, "volume_Å3_per_atom": 38.06, "magnetic_order": "none", "dimensions_of_bonding": 3, "is_polar": false, "nearest_neighbours_Å": {"Pd–In": 2.77, "Ba–Pd": 3.22}, "neighbours": {"Ba1": "3 Pd (1 at 3.27 and 2 at 3.91 Å), 4 In (2 at 3.59 and 2 at 3.86 Å) and 2 Ba at 4.15 Å", "Ba2": "2 Pd at 3.22 and 3.84 Å, 5 In at 3.54 to 3.97 Å and 1 Ba at 4.00 Å", "Pd": "2 In at 2.77 Å (130° apart) and 7 Ba (3 at 3.22 to 3.27 and 4 at 3.84 to 3.91 Å)", "In": "1 Pd at 2.77 Å, 1 In at 2.84 Å (Pd–In–In 131°) and 7 Ba at 3.54 to 3.97 Å"}, "lowest_mixture_of_other_formulas": [{"formula": "BaIn", "space_group": "Cmcm", "share_of_atoms": 0.5, "formation_energy_eV_per_atom": -0.579, "structure_is_from": "the Materials Project"}, {"formula": "Ba2Pd2In", "space_group": "C2/c", "share_of_atoms": 0.278, "formation_energy_eV_per_atom": -0.656, "structure_is_by_analogy": true}, {"formula": "Ba5Pd2In", "space_group": "I4/mcm", "share_of_atoms": 0.222, "formation_energy_eV_per_atom": -0.494, "structure_is_from": "Alexandria"}], "energy_above_that_mixture_meV_per_atom": 42}, "structure": {"cell": {"a": 11.308, "b": 11.553, "c": 7.345, "beta": 107.81}, "sites": [["Ba", "4e", 0, 0.0834, 0.25], ["Ba", "8f", 0.1563, 0.3856, 0.0556], ["Pd", "4e", 0, 0.8005, 0.25], ["In", "8f", 0.164, 0.3004, 0.5827]], "relaxed_in": "r²SCAN", "before_relaxation": {"source": "a calculated one from the Alexandria database", "space_group": "C2/c", "cell": {"a": 11.249, "b": 11.924, "c": 7.254, "beta": 108.54}, "sites": [["Ba", "4e", 0, 0.0884, 0.25], ["Ba", "8f", 0.1618, 0.386, 0.0623], ["Pd", "4e", 0, 0.8038, 0.25], ["In", "8f", 0.1615, 0.3063, 0.5789]]}}, "notes_on_the_results": {"notes": ["The relaxed crystal is itself among the listed phases, one from Alexandria.", "No moments survive from a start with parallel spins."]}, "run_times": {"relaxation_and_ground_state": ["The learned potential PET-MAD, first guess at the structure, which DFT may not use (12 atoms): 12 s on 4 vCPUs (AMD EPYC).", "r²SCAN single point, 2 runs (12 atoms): 16 s (75 k-points, light settings) and 32 s (24 k-points, spin-polarised) on 4 vCPUs (AMD EPYC).", "r²SCAN single point (12 atoms, 75 k-points, spin-polarised, light settings): 11 s on 16 vCPUs (AMD EPYC).", "r²SCAN relaxation, 2 runs (12 atoms): 29 s (96 k-points, 7 steps) and 29 s (245 k-points, 3 steps) on 16 vCPUs (AMD EPYC).", "r²SCAN single point with band energies (12 atoms, 96 k-points, bands at 152 k-points): 22 s on 16 vCPUs (AMD EPYC).", "Together these used 28 vCPU-minutes."]}}